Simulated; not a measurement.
{"material": "amorphous Zr₀.₉Ta₀.₁O₂.₀₅ on AlGaAs₂", "family": "amorphous insulators on silicon, germanium and other cubic channels", "design": {"channel": "AlGaAs2", "host": "Zr", "guest": "Ta", "share": 0.1, "nitrogen": 0}, "what": "one cell of amorphous Zr₀.₉Ta₀.₁O₂.₀₅", "formula": "Ta4Zr31O72", "method": "Quenched from the melt with the learned potential PET-MAD, which also gave the vibrations, and relaxed with its cell in r²SCAN (our DFT code). The gap with vibrations is from one snapshot, so its difference from the gap at rest is noisy. A gap is at Γ. It passes over one filled level for every 20 anions, and up to as many empty ones that are spread over fewer than ten atoms. The optical permittivity is from r²SCAN in VASP.", "check_against_measurements": {"summary": "This method failed its check, against internal photoemission from one group on 12 channels and photoemission from seven groups on silicon. Between channels, a change in the insulator's conduction edge over the channel's valence edge was 0.68 eV off (root mean square), where 0.5 was allowed and predicting no change gives 0.70. A change of insulator was 0.69 eV off for electrons, against 0.64, and 0.87 for holes, against 0.92. Without silica, both were about twice as far off as predicting no change. Against internal photoemission, the conduction edges of insulators other than silica lay 0.5 eV too low on silicon, on average, and 0.5 eV too high on germanium. Barriers for holes were 0.7 eV too high on average, and Al₂O₃'s and HfO₂'s on silicon 0.9 to 2.3 eV too high. Nine of the alloy channels weren't compared, SiGe among them. The channel's gap, which the barrier for electrons subtracts, is unchecked, as are the density, the permittivity and the bonds.", "properties": {}}, "caveats": ["By our own rule, a cell is partly crystallised if its cations' strongest Bragg peak is over half a perfect crystal's. Glassy ones have 0.15 to 0.4 of it, and some lie between.", "The hybrid's gaps of these glasses can miss those of real films by about 2 eV either way. Silica's is 9.9 eV against a measured 8.9 (Afanas'ev and Stesmans, 2000)."], "quench_ps": 13.8, "partly_crystallised": false, "density_g_cm3": 5.635, "optical_permittivity_zz": 4.594, "gap_ev": {"r2scan": 4.189, "hse06": 5.258, "dielectric_dependent_pbe0": 5.722, "dielectric_dependent_pbe0_with_vibrations": 5.474}, "cations": {"Ta": {"anions_around": 6.25, "median_bond_angstrom": 1.997}, "Zr": {"anions_around": 6.742, "median_bond_angstrom": 2.15}}, "largest_force_left_ev_angstrom": 0.026, "structure_from_learned_potential": {"lattice_angstrom": [[11.18, 0.0, 0.0], [0.0, 11.18, 0.0], [0.0, 0.0, 11.18]], "sites_fractional": [["O", 0.1719, 0.7448, 0.7462], ["O", 0.364, 0.943, 0.4347], ["O", 0.3624, 0.9406, 0.7248], ["O", 0.595, 0.938, 0.5372], ["O", 0.4884, 0.2047, 0.827], ["O", 0.1501, 0.7536, 0.2566], ["O", 0.6466, 0.7948, 0.2531], ["Zr", 0.9343, 0.5901, 0.3508], ["Zr", 0.5356, 0.886, 0.6968], ["O", 0.443, 0.3373, 0.0128], ["Zr", 0.5303, 0.6942, 0.9604], ["O", 0.2533, 0.3932, 0.3109], ["O", 0.9196, 0.4022, 0.2887], ["Zr", 0.7671, 0.6815, 0.1397], ["Zr", 0.406, 0.404, 0.8277], ["O", 0.8363, 0.656, 0.8069], ["Zr", 0.7761, 0.9945, 0.5975], ["O", 0.1856, 0.884, 0.0292], ["O", 0.5818, 0.6164, 0.1225], ["O", 0.805, 0.9996, 0.4172], ["Zr", 0.5244, 0.8523, 0.3875], ["Zr", 0.2507, 0.5902, 0.3517], ["Zr", 0.4895, 0.5712, 0.596], ["O", 0.5015, 0.2128, 0.3842], ["O", 0.2985, 0.579, 0.1752], ["O", 0.9455, 0.6444, 0.1695], ["Zr", 0.193, 0.0553, 0.0824], ["O", 0.3969, 0.5403, 0.4391], ["O", 0.7599, 0.8137, 0.6458], ["O", 0.9118, 0.7054, 0.4768], ["Ta", 0.8967, 0.0053, 0.2739], ["O", 0.7644, 0.534, 0.0129], ["O", 0.4916, 0.4315, 0.2101], ["O", 0.6013, 0.4361, 0.4285], ["Zr", 0.3755, 0.1046, 0.3347], ["O", 0.1352, 0.6794, 0.0323], ["Zr", 0.8672, 0.4688, 0.8653], ["O", 0.4249, 0.7489, 0.6235], ["O", 0.9267, 0.3439, 0.0003], ["Ta", 0.2627, 0.8169, 0.6317], ["O", 0.0495, 0.5031, 0.8795], ["O", 0.5937, 0.0507, 0.991], ["O", 0.9475, 0.1731, 0.2369], ["Zr", 0.32, 0.1289, 0.7468], ["Zr", 0.6072, 0.4301, 0.0665], ["Zr", 0.3163, 0.4007, 0.1408], ["Ta", 0.0269, 0.8003, 0.1008], ["O", 0.8353, 0.1259, 0.9186], ["O", 0.3408, 0.5504, 0.7475], ["O", 0.2592, 0.2881, 0.8164], ["Zr", 0.5526, 0.2605, 0.5449], ["O", 0.6714, 0.9813, 0.7794], ["Zr", 0.1993, 0.6139, 0.8773], ["Zr", 0.0851, 0.1108, 0.525], ["O", 0.0327, 0.9847, 0.3943], ["O", 0.3447, 0.1699, 0.1585], ["O", 0.9023, 0.9506, 0.7532], ["O", 0.274, 0.9582, 0.226], ["O", 0.0854, 0.1406, 0.9544], ["O", 0.3512, 0.6899, 0.9545], ["O", 0.7671, 0.3297, 0.7662], ["O", 0.7395, 0.5648, 0.2856], ["Zr", 0.54, 0.5863, 0.3103], ["Zr", 0.304, 0.7671, 0.1203], ["O", 0.7682, 0.0513, 0.1619], ["O", 0.4006, 0.1667, 0.5969], ["O", 0.5774, 0.687, 0.4569], ["O", 0.6986, 0.8, 0.0105], ["O", 0.226, 0.7322, 0.4834], ["O", 0.4865, 0.3917, 0.6563], ["Zr", 0.6216, 0.9328, 0.1285], ["Zr", 0.1903, 0.888, 0.3736], ["O", 0.1988, 0.1551, 0.3836], ["O", 0.655, 0.5683, 0.647], ["O", 0.9176, 0.4916, 0.6854], ["O", 0.1448, 0.1075, 0.6995], ["O", 0.8406, 0.4813, 0.4836], ["O", 0.9311, 0.8187, 0.9702], ["O", 0.0382, 0.9734, 0.1575], ["Zr", 0.6796, 0.1714, 0.8291], ["O", 0.716, 0.3231, 0.1994], ["O", 0.5211, 0.9973, 0.2639], ["Zr", 0.9848, 0.1057, 0.8062], ["O", 0.5941, 0.7615, 0.8095], ["Zr", 0.1093, 0.3348, 0.9334], ["O", 0.4032, 0.7346, 0.295], ["O", 0.9956, 0.2868, 0.7772], ["O", 0.5358, 0.5139, 0.9113], ["O", 0.0317, 0.2859, 0.4904], ["O", 0.4674, 0.8396, 0.0695], ["Zr", 0.8881, 0.3299, 0.6127], ["Zr", 0.8151, 0.6333, 0.6165], ["Zr", 0.4564, 0.1567, 0.008], ["Zr", 0.7919, 0.8266, 0.8371], ["O", 0.9169, 0.1274, 0.6161], ["Ta", 0.7501, 0.3863, 0.3582], ["O", 0.1707, 0.9392, 0.5607], ["O", 0.2593, 0.4564, 0.9625], ["O", 0.3176, 0.0718, 0.9403], ["O", 0.6636, 0.1503, 0.6416], ["O", 0.0905, 0.5162, 0.3874], ["O", 0.1477, 0.3115, 0.1202], ["Zr", 0.8291, 0.2209, 0.0872], ["O", 0.6701, 0.2752, 0.9869], ["Zr", 0.0832, 0.3234, 0.3136], ["O", 0.8766, 0.8417, 0.2119], ["O", 0.7591, 0.2677, 0.4757]]}, "structure_after_r2scan": {"lattice_angstrom": [[11.295, -0.187, 0.16], [-0.187, 11.21, 0.147], [0.16, 0.147, 10.953]], "sites_fractional": [["O", 0.1823, 0.7409, 0.7406], ["O", 0.3567, 0.9317, 0.4462], ["O", 0.3564, 0.9455, 0.7241], ["O", 0.5955, 0.9351, 0.541], ["O", 0.4859, 0.2044, 0.826], ["O", 0.1381, 0.7517, 0.2582], ["O", 0.6406, 0.7881, 0.2533], ["Zr", 0.9473, 0.5966, 0.3401], ["Zr", 0.528, 0.8958, 0.7041], ["O", 0.4404, 0.3371, 0.0142], ["Zr", 0.5293, 0.6937, 0.9599], ["O", 0.2511, 0.3863, 0.3172], ["O", 0.9225, 0.4098, 0.2761], ["Zr", 0.7687, 0.6852, 0.1347], ["Zr", 0.4063, 0.4033, 0.8294], ["O", 0.8432, 0.6577, 0.8058], ["Zr", 0.7765, 0.9948, 0.5949], ["O", 0.1828, 0.8939, 0.0333], ["O", 0.5885, 0.6143, 0.1201], ["O", 0.784, 0.0062, 0.4091], ["Zr", 0.5158, 0.8437, 0.3991], ["Zr", 0.2586, 0.5885, 0.3615], ["Zr", 0.4952, 0.5781, 0.6053], ["O", 0.5093, 0.2068, 0.3804], ["O", 0.2888, 0.5789, 0.1768], ["O", 0.9445, 0.6486, 0.155], ["Zr", 0.196, 0.0659, 0.0945], ["O", 0.4001, 0.5379, 0.4505], ["O", 0.7765, 0.8151, 0.6381], ["O", 0.9215, 0.7087, 0.4664], ["Ta", 0.8899, 0.0044, 0.2757], ["O", 0.7659, 0.5306, 0.0106], ["O", 0.487, 0.4357, 0.2107], ["O", 0.6039, 0.4335, 0.4246], ["Zr", 0.3806, 0.0939, 0.3445], ["O", 0.1365, 0.6884, 0.0273], ["Zr", 0.875, 0.4714, 0.8659], ["O", 0.4285, 0.7627, 0.6076], ["O", 0.9279, 0.3413, 0.0012], ["Ta", 0.2652, 0.8235, 0.6175], ["O", 0.0554, 0.5028, 0.8797], ["O", 0.5884, 0.0461, 0.9866], ["O", 0.94, 0.1717, 0.2342], ["Zr", 0.3141, 0.1294, 0.7489], ["Zr", 0.6068, 0.4297, 0.0644], ["Zr", 0.3168, 0.4027, 0.1451], ["Ta", 0.0297, 0.8064, 0.0989], ["O", 0.8294, 0.1287, 0.9174], ["O", 0.3529, 0.5565, 0.7491], ["O", 0.2582, 0.2892, 0.8142], ["Zr", 0.5501, 0.264, 0.5414], ["O", 0.6802, 0.9778, 0.7754], ["Zr", 0.2058, 0.6162, 0.877], ["Zr", 0.0782, 0.104, 0.5281], ["O", 0.0028, 0.9793, 0.4166], ["O", 0.3484, 0.1671, 0.1677], ["O", 0.9116, 0.9519, 0.7513], ["O", 0.2835, 0.9481, 0.2257], ["O", 0.082, 0.1367, 0.9625], ["O", 0.3526, 0.6934, 0.9552], ["O", 0.773, 0.3271, 0.7654], ["O", 0.7455, 0.5699, 0.2857], ["Zr", 0.5463, 0.5875, 0.3115], ["Zr", 0.299, 0.771, 0.1214], ["O", 0.7667, 0.0465, 0.1561], ["O", 0.3916, 0.1701, 0.5903], ["O", 0.5831, 0.6837, 0.4592], ["O", 0.6969, 0.8013, 0.0035], ["O", 0.2194, 0.7335, 0.477], ["O", 0.4877, 0.3943, 0.6575], ["Zr", 0.6187, 0.9285, 0.1294], ["Zr", 0.1677, 0.897, 0.367], ["O", 0.1969, 0.1153, 0.3798], ["O", 0.663, 0.5674, 0.645], ["O", 0.9241, 0.495, 0.6834], ["O", 0.1417, 0.1056, 0.7014], ["O", 0.8502, 0.4841, 0.4792], ["O", 0.933, 0.8315, 0.9693], ["O", 0.0531, 0.9679, 0.1913], ["Zr", 0.6767, 0.1694, 0.8255], ["O", 0.716, 0.3286, 0.1999], ["O", 0.5207, 0.9892, 0.2708], ["Zr", 0.9822, 0.1067, 0.8135], ["O", 0.5872, 0.7584, 0.7985], ["Zr", 0.1104, 0.3338, 0.9329], ["O", 0.404, 0.7239, 0.2983], ["O", 0.0034, 0.2881, 0.7753], ["O", 0.5366, 0.516, 0.9111], ["O", 0.0362, 0.2793, 0.4835], ["O", 0.4682, 0.836, 0.0707], ["Zr", 0.8939, 0.3328, 0.6121], ["Zr", 0.8225, 0.6358, 0.6126], ["Zr", 0.4607, 0.1582, 0.0129], ["Zr", 0.7993, 0.8269, 0.8316], ["O", 0.9083, 0.134, 0.6216], ["Ta", 0.7553, 0.3928, 0.3579], ["O", 0.1587, 0.936, 0.5599], ["O", 0.2597, 0.4557, 0.9634], ["O", 0.3166, 0.0789, 0.9479], ["O", 0.6495, 0.1491, 0.6405], ["O", 0.0924, 0.5137, 0.3828], ["O", 0.152, 0.2994, 0.1225], ["Zr", 0.8201, 0.2204, 0.0881], ["O", 0.6595, 0.2687, 0.9906], ["Zr", 0.0758, 0.3303, 0.3071], ["O", 0.8733, 0.8423, 0.2089], ["O", 0.7615, 0.2735, 0.4791]]}, "run_times": ["r²SCAN and HSE06 on the channel's crystal in our DFT code (8 atoms): 41 s on 16 vCPUs (AMD EPYC).", "melt, quench and vibrations of the glass with PET-MAD, 6 runs (107 atoms): 2,308 to 2,404 s each on 4 vCPUs (AMD EPYC).", "r²SCAN relaxation of the glass in our DFT code, 6 runs (107 atoms): 113 to 614 s each on 16 vCPUs (AMD EPYC, Intel Xeon).", "levels of the glass in our DFT code, once with HSE06 and twice with dielectric-dependent PBE0, 6 runs (107 atoms): 336 to 632 s each on 16 vCPUs (AMD EPYC, Intel Xeon).", "melt and quench of the insulator on the channel with PET-MAD, 10 runs (225 atoms): 626 to 1,430 s each on 16 vCPUs (AMD EPYC, Intel Xeon).", "r²SCAN relaxation of the stack in our DFT code, 10 runs (225 atoms): 174 to 459 s each on 16 vCPUs (AMD EPYC, Intel Xeon)."]}